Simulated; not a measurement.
{"formula": "TiO2", "space_group": "I4_1/amd", "property": "a dopant's or impurity's charge states, levels and formation energy", "of": {"defect": "Zr on Ti's site"}, "series": ["Guests on Ti's site in TiO2 (I4_1/amd)", "Zr on Ti's site in different crystals"], "results": {"r²SCAN": {"method": {"name": "r²SCAN supercell at one k-point, searched from several starting structures in PBEsol, corrected for its size, and set against HSE06's band edges, with the energies of the states that are stable or nearly so from a larger supercell of 144 atoms", "program": "VASP 6.6.1 for the supercells and the alignment of the band edges, and our DFT code for the host's permittivities, gap in HSE06 and competing phases, with our own scripts for the search, the relaxations and the size correction", "known_error": "As it's run here, against 33 measured levels of 4d and 5d metals on a site (21 in Si or Ge), this method was 0.18 eV off on average, or 14% of the gap (35% at worst), and mostly too high, where guessing mid-gap is 26% off. Any that it didn't find in the gap (5) count as at its edge. That passed our mark. The tests of the method as it's run here weren't blind: the calculation, and our rules for which values count, were refined after results on those cases had been seen, though nothing was fitted to them. Formation energies were checked only for 8 interstitial 3d metals in Si, and were 0.43 eV (16%) from measured ones on average, and mostly too low.", "formation_energies": "They are VASP's, all raised by 0.07 eV, which is our DFT code's difference from it on single points at a charge of 0, each with its own elements. That is because VASP's PAW files here are lighter. At a charge of +2 the shifted energy still lies about 0.18 eV above our DFT code's."}, "values": {"host_band_gap_in_HSE06_eV": 3.63, "stable_charges": [0], "further_charges_may_be_stable": true, "transition_levels": [], "formation_energy_with_fermi_level_at_valence_band_top_eV": {"0": 0.52}, "formation_energy_with_fermi_level_in_mid_gap_eV": 0.52, "growth_for_these_energies": {"favours_the_defect": "most", "chemical_potentials_from_elements_at_0_K_eV": {"Zr": -3.26, "Ti": -2.02}, "in_equilibrium_with": ["solid ZrO₂ from the Materials Project"]}}, "bader_charges": {"method": "Bader's partition of r²SCAN's density in our DFT code, on VASP's structures and spins, in units of e. They are usually much smaller than formal charges.", "by_the_cell's_charge": {"+2": {"guest": 2.69, "atom_that_it_replaces": 2.37, "nearest_neighbours": [{"element": "O", "count": 6, "mean_charge": -1.13, "in_the_perfect_crystal": -1.19}]}, "0": {"guest": 2.68, "atom_that_it_replaces": 2.37, "nearest_neighbours": [{"element": "O", "count": 6, "mean_charge": -1.23, "in_the_perfect_crystal": -1.19}]}}}, "second_code": {"method": "Our DFT code repeated the stable states in r²SCAN as single points on VASP's structures and spins, with its own PAW files and its own energies of the elements. It then searched each for a lower electronic state, with the spin free and the atoms held. The structures, the band edges, any change in a larger supercell and any hydrogen-like estimate are taken from the first calculation, so those aren't checked.", "formation_energy_from_the_elements_in_mid_gap": {"VASP_eV": -0.78, "dft_eV": -0.72, "difference_as_percent": 8.4}, "search_by_charge": {"+2": "It found no state more than 0.05 eV lower.", "0": "It found no state more than 0.05 eV lower."}}}, "HSE06": {"method": {"name": "HSE06 supercell at one k-point, with the atoms relaxed from where r²SCAN left them after a search in PBEsol, and corrected for its size, with r²SCAN's changes of energy in a larger supercell of 144 atoms", "program": "Our DFT code, after the semilocal runs in VASP 6.6.1, with our own scripts for the search, the relaxations and the size correction", "known_error": "As it's run here, against 33 measured levels of 4d and 5d metals on a site (21 in Si or Ge), this method was 0.12 eV off on average, or 10% of the gap (32% at worst), and mostly too high, where guessing mid-gap is 26% off. Any that it didn't find in the gap (6) count as at its edge. That passed our mark. The tests of the method as it's run here weren't blind: the calculation, and our rules for which values count, were refined after results on those cases had been seen, though nothing was fitted to them."}, "values": {"host_band_gap_eV": 3.67, "stable_charges": [0], "further_charges_may_be_stable": true, "transition_levels": []}}, "DD-RSH-CAM": {"method": {"name": "DD-RSH-CAM supercell at one k-point, with the atoms relaxed from where r²SCAN left them after a search in PBEsol, and corrected for its size, with r²SCAN's changes of energy in a larger supercell of 144 atoms", "program": "Our DFT code, after the semilocal runs in VASP 6.6.1, with our own scripts for the search, the relaxations and the size correction", "known_error": "As it's run here, against 31 measured levels of 4d and 5d metals on a site (21 in Si or Ge), this method was 0.17 eV off on average, or 13% of the gap (32% at worst), and mostly too high, where guessing mid-gap is 25% off. Any that it didn't find in the gap (6) count as at its edge. That passed our mark. It gave no value for 2 more. The tests of the method as it's run here weren't blind: the calculation, and our rules for which values count, were refined after results on those cases had been seen, though nothing was fitted to them."}, "values": {"host_band_gap_eV": 4.66, "stable_charges": null, "transition_levels": [{"charges": "+2/0", "above_valence_band_eV": null, "below_conduction_band_eV": null}]}}}, "agreement": "The functionals r²SCAN and HSE06 agree that this defect stays neutral, with no donor or acceptor level. Further charges may be stable in each. The defect has no settled list of charges in DD-RSH-CAM. No level has a value in two of them. Levels that aren't settled in DD-RSH-CAM are left out of this comparison, and may differ more. These results aren't independent: the hybrids start from r²SCAN's structures and spins, or from each other's, and try no other charge, and r²SCAN takes HSE06's band edges.", "formation_energy_from_the_elements_in_mid_gap": {"about": "The guest comes from its element at 0 K, and any atom that it replaces returns to its own, so no compound limits their chemical potentials. The Fermi level is in the middle of HSE06's gap, and each method has its own lowest charge there. The elements have r²SCAN's structures and magnetic orders in each method, but for weak moments and moves worth under 0.05 eV, and any change that r²SCAN found in a larger supercell is added in each. Unless it's noted otherwise, the r²SCAN and rev-vdW-DF2 values are VASP's, shifted by our DFT code's difference from it on single points in r²SCAN. The HSE06 value comes from the same code and supercells as its levels, with no dispersion forces. The rev-vdW-DF2 value comes from single points in VASP on r²SCAN's structures and spins, at each charge within 0.5 eV of the lowest in r²SCAN. HSE06's and rev-vdW-DF2's formation energies haven't been checked against measurements. HSE06's value rests on elemental Ti and Zr, and a hybrid is poorly suited to a metal with partly filled d bands.", "r²SCAN": {"program": "VASP, shifted towards our DFT code", "charge": 0, "energy_eV": -0.72}, "HSE06": {"program": "our DFT code", "charge": 0, "energy_eV": -0.78, "by_charge_with_fermi_level_at_valence_band_top_eV": {"0": -0.78}}, "rev-vdW-DF2": {"program": "VASP, shifted towards our DFT code", "charge": 0, "energy_eV": -0.62}, "agreement": {"on_the_sign": "they agree", "spread_eV": 0.16, "spread_as_percent_of_the_mean_size": 23}}, "explaining_quantities": {"about": "These are for the first supercell, and the charges that came out stable, except those whose energy is only an estimate. Each functional relaxes from the last one's structure, and stops once it's predicted to gain under 8 meV more (16 in r²SCAN, after its first step), so distances may be a few hundredths of an Å off its own minimum, or still the last one's. One k-point can split bonds that should be equal, by as much as 6% for a soft centre in a narrow gap, and so a splitting of that size doesn't show a real distortion. A guest's move off its site may be false too. Orbitals are Kohn–Sham ones at the supercell's one k-point, which misses the band edges, and count from that functional's own valence-band top with no correction for the cell's charge, so they aren't transition levels. The nearest atoms needn't all be bonded.", "host_band_edges_on_r²SCAN's_structure_with_the_mean_potentials_aligned": {"r²SCAN": {"valence_band_top_eV": 0.0, "conduction_band_bottom_eV": 2.51}, "HSE06": {"valence_band_top_eV": -0.63, "conduction_band_bottom_eV": 3.0}}, "host_static_permittivity_in_r²SCAN_principal_values": [27.2, 58.1, 58.1], "r²SCAN": {"moments_and_shares": "within VASP's atomic spheres", "nearest_atoms_of_the_replaced_atom_Å": {"O": [1.93, 1.93, 1.93, 1.93, 1.99, 1.99]}, "by_charge": {"+2": {"is_settled": false, "nearest_atoms_Å": {"O": [1.98, 2.01, 2.02, 2.09, 2.12, 2.25]}, "guest_off_its_site_Å": 0.07, "largest_move_of_a_host_atom_Å": 0.67, "the_cell's_moment_μB": 0, "highest_filled_orbital": {"eV": -0.02, "percent_on_the_guest": 0}, "lowest_empty_orbital": {"eV": 2.97, "percent_on_the_guest": 0}}, "0": {"no_atom_moved_in_this_functional": true, "nearest_atoms_Å": {"O": [2.02, 2.03, 2.03, 2.03, 2.1, 2.12]}, "guest_off_its_site_Å": 0.0, "largest_move_of_a_host_atom_Å": 0.12, "the_cell's_moment_μB": 0, "highest_filled_orbital": {"eV": -0.1, "percent_on_the_guest": 0}, "lowest_empty_orbital": {"eV": 2.96, "percent_on_the_guest": 0}}}}, "HSE06": {"moments_and_shares": "Hirshfeld's and Voronoi's, in our DFT code", "nearest_atoms_of_the_replaced_atom_Å": {"O": [1.94, 1.94, 1.93, 1.93, 1.98, 1.98]}, "by_charge": {"+2": {"is_settled": false, "nearest_atoms_Å": {"O": [1.97, 2.01, 2.03, 2.08, 2.1, 2.27]}, "guest_off_its_site_Å": 0.07, "largest_move_of_a_host_atom_Å": 0.7, "the_cell's_moment_μB": 0, "highest_filled_orbital": {"eV": -0.07, "percent_on_the_guest": 0}, "lowest_empty_orbital": {"eV": 4.18, "percent_on_the_guest": 0}}, "0": {"nearest_atoms_Å": {"O": [2.03, 2.03, 2.03, 2.03, 2.1, 2.11]}, "guest_off_its_site_Å": 0.0, "largest_move_of_a_host_atom_Å": 0.13, "the_cell's_moment_μB": 0, "highest_filled_orbital": {"eV": -0.11, "percent_on_the_guest": 0}, "lowest_empty_orbital": {"eV": 4.15, "percent_on_the_guest": 0}}}}, "DD-RSH-CAM": {"moments_and_shares": "Hirshfeld's and Voronoi's, in our DFT code", "nearest_atoms_of_the_replaced_atom_Å": {"O": [1.94, 1.94, 1.94, 1.94, 1.96, 1.96]}, "by_charge": {"+2": {"is_settled": false, "nearest_atoms_Å": {"O": [1.96, 2.01, 2.02, 2.08, 2.08, 2.28]}, "guest_off_its_site_Å": 0.08, "largest_move_of_a_host_atom_Å": 0.73, "the_cell's_moment_μB": 0, "highest_filled_orbital": {"eV": -0.12, "percent_on_the_guest": 0}, "lowest_empty_orbital": {"eV": 5.16, "percent_on_the_guest": 0}}, "0": {"is_settled": false, "nearest_atoms_Å": {"O": [2.03, 2.03, 2.03, 2.04, 2.1, 2.1]}, "guest_off_its_site_Å": 0.0, "largest_move_of_a_host_atom_Å": 0.14, "the_cell's_moment_μB": 0, "highest_filled_orbital": {"eV": -0.11, "percent_on_the_guest": 0}, "lowest_empty_orbital": {"eV": 5.13, "percent_on_the_guest": 0}}}}}, "structure": {"host": {"relaxed_in": "r²SCAN", "relaxed_by": "our DFT code", "origin_choice": 2, "cell": {"a": 3.778, "c": 9.58}, "sites": [["Ti", "4a", 0, 0.75, 0.125], ["O", "8e", 0, 0.25, 0.0823]], "starting_structure": "a measured one from the Crystallography Open Database"}, "defect_in_r²SCAN": {"supercell_vectors_Å": [[0.0, 0.0, 9.58], [-7.555, 7.555, 0.0], [-9.444, -1.889, 4.79]], "the_16_nearest_atoms_from_the_guest_by_charge_Å": {"+2, not settled": [["O", 1.94, 0.02, 0.4], ["O", -0.1, -1.94, -0.5], ["O", -0.16, 1.95, -0.5], ["O", 0.04, 0.02, 2.09], ["O", -0.08, 0.02, -2.11], ["O", -2.18, 0.14, 0.51], ["Ti", 0.02, -1.89, -2.47], ["Ti", -0.16, 1.92, -2.45], ["Ti", 2.0, 0.0, 2.41], ["Ti", -1.67, 0.01, 2.7], ["O", -3.25, -0.07, 1.55], ["Ti", -0.02, -3.8, -0.06], ["Ti", -0.05, 3.81, -0.06], ["O", 1.77, 1.9, -2.79], ["Ti", 3.83, 0.03, -0.06], ["O", -1.82, -1.88, 2.82]], "0": [["O", -0.02, 1.97, -0.48], ["O", 1.97, 0.0, 0.49], ["O", -0.01, -1.97, -0.48], ["O", -1.97, 0.01, 0.49], ["O", 0.01, 0.0, -2.1], ["O", 0.01, -0.01, 2.12], ["Ti", -0.01, 1.91, -2.44], ["Ti", 1.91, -0.01, 2.45], ["Ti", 0.01, -1.93, -2.44], ["Ti", -1.92, 0.0, 2.45], ["Ti", -0.01, 3.82, -0.02], ["Ti", 3.82, -0.01, 0.03], ["Ti", -3.82, 0.01, 0.02], ["Ti", 0.01, -3.82, -0.01], ["O", 1.88, 1.9, -2.8], ["O", -1.9, -1.88, 2.81]]}}}, "notes": {"on all the methods": ["Charges from +2 to −2 were calculated, in a supercell of 72 atoms whose images lie 9.6 Å apart. There, at one mean-value k-point, away from Γ, VASP relaxed 35 defect structures with PBEsol, and then, with r²SCAN, the best at each charge that the defect held. A relaxation stops, often at its first step in the second functional, once it is predicted to gain under 4 meV more in the first or 8 meV in the second (16 after its first step), and that gain is counted. One that runs out of steps may have up to 50 meV left. The size correction (after Kumagai and Oba) uses a static permittivity of 27 to 58 by axis. Of the structures in PBEsol, 16 began from random distortions, at charges of +2 and 0, and eleven of these came to no usable end. Where PBEsol left other forms near the best there, the lowest few were relaxed in r²SCAN too. That stage, with its finds carried to nearby charges, lowered the first supercell's own state by 0.30 eV at +2.", "An electron that might trap itself beside it wasn't sought.", "This Zr has no valence electron left to give once the defect's charge is 0, so at +2 the further holes are on the host's atoms.", "Only the nearest neighbours are listed, so longer bonds may be left out.", "Every value leaves out spin–orbit coupling, which in r²SCAN hardly changes the host's gap.", "The host was relaxed with its symmetry kept. On a coarser k-mesh that both codes took, VASP's gap with the supercell's PAW files differs from our DFT code's in HSE06 by −0.082 eV (−2.3%), and in DD-RSH-CAM by −0.095 eV (−2.1%). The conduction-band bottom is set by our DFT code's gap, so depths below it from VASP's cells would change by as much against VASP's own.", "DD-RSH-CAM's share of exact exchange comes from the electronic permittivity in r²SCAN, and wasn't made self-consistent. Fitted to the screening in the random-phase approximation on r²SCAN's bands, its inverse range is 1.39 Å⁻¹.", "The search can still miss a lower structure. In 91 settled defects of a random sample, twelve further random starting structures at each charge that they held lowered the least energy at some Fermi level by over 0.1 eV in 11, in r²SCAN's first supercell. The median of those falls was 0.4 eV (17% of the gap), and the largest 1.9 eV. Counting unstable charges too, 27 of 424 states fell by over 0.1 eV. This record's values include no such further random structures.", "At a charge of +2, the stage with random starts replaced the search's earlier state, for a gain of under 0.5 eV. That earlier state didn't go on to any larger supercell or hybrid, where it could be the lower. ", "To scale any error here, 0.1 eV is 2.8% of this crystal's gap in HSE06. The tests and other runs of ours that the methods' notes cite mostly used earlier builds of the programs."], "on r²SCAN": ["Aligned by the mean electrostatic potential, HSE06's valence-band top lies 0.63 eV below r²SCAN's, and its conduction-band bottom 0.49 eV above r²SCAN's, whose gap is 2.51 eV with the supercell's settings. Unless it is said below, a deep level stays put while those edges move, so its depth changes by that edge's shift.", "With r²SCAN, VASP also relaxed the states that are stable or nearly so in a larger supercell, of 144 atoms whose images lie 12.2 Å apart, and corrected them likewise. That changed their energies by −0.03 eV at +2, +0.02 eV at +1 with the hole trapped and −0.01 eV at 0. The results include those changes, while the structures and the relaxation that follows a capture are the first cell's. Any other charge takes the change of the nearest one that was repeated without a trapped carrier. Counting from the valence-band top, the first cell alone gave (+2/0) at 0.50 eV. Not all of that is settled.", "At a charge of 0, it has 6 O at 2.02 to 2.12 Å, where Ti had 6 O at 1.93 to 1.99 Å. At a charge of +2, it has 6 O at 1.98 to 2.25 Å, where Ti had 6 O at 1.93 to 1.99 Å, and two O have formed a bond of 1.50 Å.", "The following capture's numbers are only for information, and aren't settled, since the energy of one of its two charges isn't. At a charge of +1 the defect can capture an electron from the conduction-band bottom, which frees 3.18 eV. The atoms then move, by 2.0 amu^½ Å in mass-weighted distance, and give 1.03 eV to phonons, so the emission peaks at 2.15 eV. Of that relaxation, 0.26 eV is the correction for the cell's size, mostly for the ions' polarisation beyond it. The motion and its forces are only those within the cell. By the forces that set off that motion, the phonons' mean energy is 61 meV, and so the Huang–Rhys factor is 17. That makes the band 0.59 eV wide at half its height in the cold, and 0.65 eV at 300 K. The two states' parabolas cross 1.1 eV up, which is the classical barrier to capture without light. Any error in HSE06's gap passes into these energies. This capture is at the level (+1/0), 0.45 eV above the valence-band top and 3.18 eV below the conduction-band bottom. That isn't among the levels above, since the state at a charge of +1 misses being stable by 0.06 eV where it comes nearest. In that state the hole traps itself. 65% of its orbital is on one O. The O's 2 bonds to Ti, of 1.95 Å, lengthen by 0.12 Å, and its bond to Zr, of 2.10 Å, lengthens by 0.14 Å.", "Where Zr has a partly filled d or f shell, its levels are less sure, since r²SCAN misplaces such a shell.", "At a charge of +2, but for the move of the valence-band top to HSE06's, holes are bound hardly more deeply than in the perfect crystal, if at all, and may lie on the host. So that charge isn't counted. Whether a charge more positive than 0 is stable isn't known, since that turns on an energy that this method can't give.", "These numbers aren't settled, and are only for information. With the Fermi level at the valence-band top, the formation energy came out at −0.51 eV at a charge of +2 and 0.07 eV at +1. Counted from the valence-band top, the runs put the level (+2/0) at 0.52 eV.", "O₂ is taken as no richer than at 1000 K and 1 bar, and all else is at 0 K.", "In such a compound of Ti, HSE06's gap may be too wide as well as too narrow, and the levels' depths err with it. The edges' error also passes into the formation energies of charged states, and of those with a shallow or localised carrier.", "The chemical potentials rest on energies at 0 K in r²SCAN, by our DFT code, of the elements, the host and any competing phases, each relaxed within its symmetry and searched for lower magnetic states in small cells. Those phases were picked from lists of known and predicted crystals by earlier calculations and learned potentials' estimates, so one may have been missed. Unmeasured cells that seem to be only the host with a little of the guest weren't counted.", "The formation energy depends only on the difference between the two chemical potentials, and other pairs may give the same."], "on HSE06": ["Our DFT code then relaxed the perfect cell and three of the defect's structures in HSE06, on the same lattice. The perfect cell's atoms moved by up to 0.01 Å, which gained 0.06 eV, and the defect's structures were given the same moves beforehand. The valence-band top and the gap of 3.67 eV are HSE06's by our DFT code for the crystal's own cell, whose atoms were relaxed likewise, but on a k-mesh and with its symmetry kept. That widened the gap by 0.04 eV.", "The study in r²SCAN has these doubts. At a charge of +2, but for the move of the valence-band top to HSE06's, holes are bound hardly more deeply than in the perfect crystal, if at all, and may lie on the host. So that charge isn't counted. Whether a charge more positive than 0 is stable isn't known, since that turns on an energy that this method can't give. The hybrid started only from its structures, so a level beside a charge of +2 isn't settled here either.", "At a charge of +2, some of the holes are in a bond between the host's own O atoms. In HSE06 the lowest such bond that we found in the perfect crystal, calculated likewise, has its own level (+2/0) 0.83 eV above the valence-band top. The defect's state in HSE06 lies about as low as it would with such holes in such bonds far away, so they are taken as the host's, and that method counts no charge from +2 up. Whether a charge more positive than 0 is stable isn't known.", "At each structure's end our DFT code searched for a lower electronic state, with the net spin free. The atoms were held in that search, so it can miss a state that is lower only once they have moved. For the states that count it found none more than 0.03 eV lower.", "With r²SCAN, VASP also relaxed the states that are stable or nearly so in a larger supercell, of 144 atoms whose images lie 12.2 Å apart, and corrected them likewise. That changed their energies by −0.03 eV at +2, +0.02 eV at +1 and −0.01 eV at 0. HSE06 wasn't run in that cell, and its energies at those charges are given the same changes. Any other charge takes the change of the nearest one that was repeated without a trapped carrier. Where its own hole is spread and not trapped, that state takes the change of the one without it.", "As the Fermi level rises through the gap, the defect's charge seems to go from +2 to 0. (+2/0) isn't settled, and came out 0.82 eV above the valence-band top and 2.85 eV below the conduction-band bottom. It takes more than one electron at once (negative U), and there the charge +1 lies 0.24 eV higher. No negative state was found to be stable in the gap.", "Counting from the valence-band top, the study from r²SCAN's energies, in HSE06's gap of 3.63 eV on r²SCAN's structure, has (+2/0) at 0.52 eV. Not all of that study's levels are settled.", "At a charge of 0, it has 6 O at 2.03 to 2.11 Å, where Ti had 6 O at 1.94 to 1.97 Å. At a charge of +2, it has 6 O at 1.97 to 2.27 Å, where Ti had 6 O at 1.94 to 1.97 Å, and two O have formed a bond of 1.47 Å.", "The defect's own relaxation in HSE06 gained 0.05 eV at +2, 0.05 eV at +1 and 0.01 eV at 0.", "The following capture's numbers are only for information, and aren't settled, since one of its two states isn't counted as stable. At a charge of +2 the defect can capture an electron from the conduction-band bottom, which frees 2.61 eV. Its luminescence isn't settled, since with the atoms held the charge of +1 didn't stay on the defect, so these numbers are only for information. The atoms then move, by 6.2 amu^½ Å in mass-weighted distance, and give 3.05 eV to phonons, which is more than that, so it gives off no light. Of that relaxation, 0.11 eV is the correction for the cell's size, mostly for the ions' polarisation beyond it. The motion and its forces are only those within the cell. By the forces that set off that motion, the phonons' mean energy is 8 meV, and so the Huang–Rhys factor is 401. The two states' parabolas cross 0.02 eV up, which is the classical barrier to capture without light. Any error in HSE06's gap passes into these energies. This capture is at the level (+2/+1), 1.06 eV above the valence-band top and 2.61 eV below the conduction-band bottom. That isn't among the levels above, since the state at a charge of +1 misses being stable by 0.24 eV where it comes nearest. In that state, with one unpaired electron and 79% of the atoms' spin on one O, it has 6 O at 2.02 to 2.29 Å, where Ti had 6 O at 1.94 to 1.97 Å.", "Where Zr has a partly filled d or f shell, its levels are less sure, since its starting structures and spins come from semilocal functionals, and a hybrid too can misplace such a shell.", "In such a compound of Ti, HSE06's gap may be too wide as well as too narrow, and the levels' depths err with it."], "on DD-RSH-CAM": ["Our DFT code then relaxed the perfect cell and three of the defect's structures in DD-RSH-CAM, on the same lattice. The perfect cell's atoms moved by up to 0.02 Å, which gained 0.19 eV, and the defect's structures were given the same moves beforehand. The valence-band top and the gap of 4.66 eV are DD-RSH-CAM's by our DFT code for the crystal's own cell, whose atoms were relaxed likewise, but on a k-mesh and with its symmetry kept. That widened the gap by 0.09 eV. DD-RSH-CAM's share of exact exchange falls from 100% at short range to 17% at long range, which is the inverse of the crystal's electronic permittivity, and is half way between at 0.3 Å. Where a band edge is made of d levels whose shell isn't full, DD-RSH-CAM's gap can be far too wide: by 1 to 3 eV in the monoxides from MnO to NiO (Liu et al., 2020, J. Phys.: Condens. Matter 32, 015502). In our tests it is 0.7 eV too wide in TiO₂, whose shell is empty, and in LiCoO₂, whose cobalt has no moment, it is 6.5 eV where HSE06 gives 4.2.", "The study in r²SCAN has these doubts. At a charge of +2, but for the move of the valence-band top to HSE06's, holes are bound hardly more deeply than in the perfect crystal, if at all, and may lie on the host. So that charge isn't counted. Whether a charge more positive than 0 is stable isn't known, since that turns on an energy that this method can't give. The hybrid started only from its structures, so a level beside a charge of +2 isn't settled here either.", "At each structure's end our DFT code searched for a lower electronic state, with the net spin free. The atoms were held in that search, so it can miss a state that is lower only once they have moved. For the states that count it found none more than 0.03 eV lower.", "With r²SCAN, VASP also relaxed the states that are stable or nearly so in a larger supercell, of 144 atoms whose images lie 12.2 Å apart, and corrected them likewise. That changed their energies by −0.03 eV at +2, +0.02 eV at +1 and −0.01 eV at 0. DD-RSH-CAM wasn't run in that cell, and its energies at those charges are given the same changes. Any other charge takes the change of the nearest one that was repeated without a trapped carrier. Where its own hole is spread and not trapped, that state takes the change of the one without it.", "As the Fermi level rises through the gap, the defect's charge seems to go from +2 to 0. (+2/0) isn't settled, and came out 1.38 eV above the valence-band top and 3.28 eV below the conduction-band bottom. It takes more than one electron at once, but there the charge +1 lies 0.05 eV higher, so near that a negative U isn't shown. No negative state was found to be stable in the gap.", "Counting from the valence-band top, the study from r²SCAN's energies, in HSE06's gap of 3.6 eV, has (+2/0) at 0.52 eV. That puts (+2/0) 3.12 eV below HSE06's conduction-band bottom. Not all of that study's levels are settled.", "At a charge of 0, it has 6 O at 2.03 to 2.10 Å, where Ti had 6 O at 1.94 to 1.96 Å. At a charge of +2, it has 6 O at 1.96 to 2.28 Å, where Ti had 6 O at 1.94 to 1.96 Å, and one O atom has moved 0.7 Å towards the defect's site, and two O have formed a bond of 1.45 Å.", "The defect's own relaxation in DD-RSH-CAM gained 0.10 eV at +2, 0.10 eV at +1 and 0.01 eV at 0.", "The following capture's numbers are only for information, and aren't settled, since one of its two states isn't counted as stable. At a charge of +2 the defect can capture an electron from the conduction-band bottom, which frees 3.23 eV. Its luminescence isn't settled, since with the atoms held the charge of +1 didn't stay on the defect, so these numbers are only for information. The atoms then move, by 6.3 amu^½ Å in mass-weighted distance, and give 3.45 eV to phonons, which is more than that, so it gives off no light. Of that relaxation, 0.10 eV is the correction for the cell's size, mostly for the ions' polarisation beyond it. The motion and its forces are only those within the cell. By the forces that set off that motion, the phonons' mean energy is 8 meV, and so the Huang–Rhys factor is 433. The two states' parabolas cross 0.00 eV up, which is the classical barrier to capture without light. Any error in DD-RSH-CAM's gap passes into these energies. This capture is at the level (+2/+1), 1.43 eV above the valence-band top and 3.23 eV below the conduction-band bottom. That isn't among the levels above, since the state at a charge of +1 misses being stable by 0.05 eV where it comes nearest. In that state, with one unpaired electron and 82% of the atoms' spin on one O, it has 6 O at 2.02 to 2.29 Å, where Ti had 6 O at 1.94 to 1.96 Å.", "Where Zr has a partly filled d or f shell, its levels are less sure, since its starting structures and spins come from semilocal functionals, and a hybrid too can misplace such a shell.", "At a charge of +2, some of the holes are in a bond between the host's own O atoms. In DD-RSH-CAM the lowest such bond that we found in the perfect crystal, calculated likewise, has its own level (+2/0) 1.30 eV above the valence-band top."]}, "run_times": ["HSE06 single point, with a search for lower states, in our DFT code (72 atoms): 349 s on 8 vCPUs (AMD EPYC).", "HSE06 relaxation, with a search for lower states, in our DFT code, 2 runs (72 atoms): 170 to 1,291 s each on 8 vCPUs (AMD EPYC, Intel Xeon).", "HSE06 band edges of the host in our DFT code (6 atoms): 8 s on 16 vCPUs (AMD EPYC).", "HSE06 relaxation of the host's own cell in our DFT code (6 atoms): 70 s on 8 vCPUs (Intel Xeon).", "HSE06 band edges of the host in our DFT code (6 atoms): 18 s on 8 vCPUs (AMD EPYC).", "HSE06 relaxation, with a search for lower states, in our DFT code, 3 runs (72 atoms): 14 to 23 s each on one H200.", "DD-RSH-CAM single point, with a search for lower states, in our DFT code (72 atoms): 396 s on 8 vCPUs (AMD EPYC).", "DD-RSH-CAM relaxation, with a search for lower states, in our DFT code, 2 runs (72 atoms): 197 to 1,111 s each on 8 vCPUs (AMD EPYC, Intel Xeon).", "DD-RSH-CAM band edges of the host in our DFT code (6 atoms): 13 s on 16 vCPUs (AMD EPYC).", "DD-RSH-CAM relaxation of the host's own cell in our DFT code (6 atoms): 35 s on 8 vCPUs (AMD EPYC).", "DD-RSH-CAM band edges of the host in our DFT code (6 atoms): 32 s on 8 vCPUs (AMD EPYC).", "DD-RSH-CAM relaxation, with a search for lower states, in our DFT code, 3 runs (72 atoms): 23 to 35 s each on one H200.", "HSE06 single point, with a search for lower states, in our DFT code (72 atoms): 14 s on one H200.", "DD-RSH-CAM single point, with a search for lower states, in our DFT code (72 atoms): 25 s on one H200.", "HSE06 single point of a reference in our DFT code, 2 runs (2 atoms): 37 to 41 s each on 8 vCPUs (AMD EPYC).", "r²SCAN single point, with a search for lower states, in our DFT code, 3 runs (72 atoms): 30 to 65 s each on 8 vCPUs (AMD EPYC).", "r²SCAN single point of a reference in our DFT code, 2 runs (2 atoms): 6 to 8 s each on 8 vCPUs (AMD EPYC)."]}